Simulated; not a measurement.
{"formula": "LaNi5", "space_group": "P6/mmm", "property": "surface energy and work function", "of": {"face": "(1 0 -1 1)", "terminations": ["half a plane of Ni, with Ni at 0.48 Å and Ni at 0.97 Å beneath it as cut", "half a plane of Ni, with LaNi2 at 0.97 Å beneath it as cut"]}, "method": {"name": "r²SCAN on a slab", "program": "dft", "known_error": "In our r²SCAN tests on four faces of Fe and Ni, work functions were 0.25 to 1.0 eV too low, and Fe's mean surface energy matched measurement; other magnets' are untested."}, "notes": ["The slab was started in the crystal's magnetic order, and no other was tried at the face.", "The surface stress is rough: in our test on one face of a metal, it went from 0.8 to 1.9 N/m with the mesh and the thickness.", "The moments are sizes, for each element's outermost atoms, however deep those lie. Each is within a sphere whose radius is about 0.4 of its atom's shortest bond, so a change in that bond at the face changes the value by that alone.", "The cut leaves half of one plane on each side, and a face that ends in a whole plane can have very different values.", "The cut breaks 32.9 Ni–Ni (2.43 to 2.86 Å), 29.4 La–Ni (2.86 to 3.17 Å) and 3.5 La–La (3.94 Å) bonds per nm², for the two new faces together.", "The slab's two sides differ, so its energy and stress are their means, and any pair of numbers is in the order of the terminations.", "The slab is bare and stoichiometric. A learned potential (PET-OMat) chose its cut and starting positions, from which r²SCAN relaxed it, with its middle held. A reconstruction may have been missed, and no other thickness was tried.", "The remaining notes are on the crystal's structure and ground state.", "r²SCAN can give a metal moments that are too large, or that the real one lacks, and can choose the wrong order."], "structure": {"cell": {"a": 4.96, "c": 3.938}, "sites": [["La", "1a", 0, 0, 0], ["Ni", "2c", "1/3", "2/3", 0], ["Ni", "3g", 0.5, 0, 0.5]], "relaxed_in": "r²SCAN", "starting_structure": "a measured one from the Crystallography Open Database", "slab": {"atoms": 48, "thickness_A": 11.6, "surface_cell": {"a": 6.33, "b": 9.45, "gamma": 75.0}}}, "values": {"mean_surface_energy_J_per_m2": 1.93, "work_function_eV": [4.19, 3.41], "mean_tensile_surface_stress_averaged_over_directions_N_per_m": 1.7, "outer_atoms_move_out_from_slab_middle_A": [{"Ni": -0.2}, {"Ni": -0.26}], "moment_within_spheres_of_topmost_atoms_μB": [{"Ni": 0.64}, {"Ni": 0.46}], "their_moment_within_spheres_in_the_crystal_μB": [{"Ni": 0.39}, {"Ni": 0.39}]}, "measured": ["Measured on Ni5La (phase not stated): work function 3.47 eV (1200 to 1450 K, thermionic, at maximum emission current, thermionic emission)."], "ground_state": {"method": "r²SCAN", "program": "dft", "energy_above_hull_meV_per_atom": 0, "magnetic_order": "ferromagnetic"}, "notes_on_the_results": {"notes": ["Another cut of this face gives 1.95 J/m², as the mean of its two sides.", "Another cut of this face gives 1.95 J/m²."]}, "run_times": {"this_property": ["The learned potential PET-OMat, first guess at the structure, which DFT may not use (6 atoms): 8 s on 4 vCPUs (AMD EPYC).", "The learned potential PET-OMat, screening and relaxations of candidate slabs, 3 runs (at most 96 atoms): from 46 s (1 face) to 3.2 min (12 faces) on 16 vCPUs (AMD EPYC), summing to 4.8 min.", "r²SCAN relaxation in a fixed cell, 2 runs (spin-polarised, cell with vacuum, 5 steps): 6 s (18 atoms, 80 k-points) and 14 s (48 atoms, 24 k-points) on one H100 GPU.", "r²SCAN relaxation in a fixed cell (18 atoms, 64 k-points, spin-polarised, cell with vacuum, 4 steps): 38 s on 4 vCPUs (AMD EPYC 9R45).", "r²SCAN relaxation in a fixed cell, 2 runs (spin-polarised, cell with vacuum): 3.4 min (24 atoms, 64 k-points, 5 steps) and 4.5 min (48 atoms, 24 k-points, 4 steps) on 16 vCPUs (AMD EPYC).", "r²SCAN single point, 4 runs (spin-polarised): from 43 s (6 atoms, 2,057 k-points) to 2.9 min (18 atoms, 154 k-points, cell with vacuum) on 4 vCPUs, summing to 6.2 min.", "r²SCAN single point, 4 runs (spin-polarised): from 41 s (6 atoms, 2,783 k-points) to 4.9 min (48 atoms, 54 k-points, cell with vacuum) on 16 vCPUs, summing to 11 min.", "r²SCAN single point (48 atoms, 54 k-points, spin-polarised, cell with vacuum): 11 min on 32 vCPUs (Intel Xeon).", "Together these used 12 vCPU-hours and 20 s of an H100.", "These runs were for 5 cuts of its faces together."]}}